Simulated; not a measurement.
{"formula": "La2Cu7Zn3", "space_group": "P2/m", "property": "relaxed structure and formation energy", "method": {"name": "r²SCAN", "program": "dft", "known_error": "On alloys and other crystals with few anions or none in our tests, it missed measured formation enthalpies by 0.05 eV per atom and volumes by 1.5% on average. Its competing phases and elements may have used any of our builds. Put on one zero, their energies agreed within 0.13 meV per atom in nine of ten, but about one magnetic run in fifty ended in another state."}, "notes": ["A learned potential took the relaxation's first steps, and DFT finished it. No distortion of lower symmetry was looked for, except any that an order of spins or orbitals brings, so the crystal may be unstable against one.", "The hull is built from a list of measured and predicted phases of these elements, in the same method. Most of those were relaxed by a learned potential and then loosely by DFT, which in a few left the potential's cell as it was.", "In our tests the cohesive energies of 22 transition metals missed by 0.4 eV per atom on average, and a compound carries its elements' errors in proportion.", "The states at the Fermi level are averaged over about 0.1 eV.", "A label such as Cu1 counts that element's sites, in the structure's order.", "The formation energy is relative to double hcp La, fcc Cu and hcp Zn.", "Our list of phases has no other structure of this formula, so none was compared."], "structure": {"cell": {"a": 5.236, "b": 4.104, "c": 9.074, "beta": 90.28}, "sites": [["La", "2m", 0.2505, 0, 0.2475], ["Cu", "1b", 0, 0.5, 0], ["Cu", "1e", 0.5, 0.5, 0], ["Cu", "1f", 0, 0.5, 0.5], ["Cu", "2m", 0.2437, 0, 0.5813], ["Cu", "2m", 0.2504, 0, 0.9201], ["Zn", "1h", 0.5, 0.5, 0.5], ["Zn", "2n", 0.2464, 0.5, 0.7534]], "relaxed_in": "r²SCAN", "before_relaxation": {"source": "a guess, made by putting other elements into another crystal's structure, and relaxing or resizing it with learned potentials", "space_group": "P2/m", "cell": {"a": 5.148, "b": 4.113, "c": 9.014, "beta": 90.54}, "sites": [["La", "2m", 0.2555, 0, 0.2476], ["Cu", "1b", 0, 0.5, 0], ["Cu", "1e", 0.5, 0.5, 0], ["Cu", "1f", 0, 0.5, 0.5], ["Cu", "2m", 0.2367, 0, 0.5793], ["Cu", "2m", 0.2483, 0, 0.9214], ["Zn", "1h", 0.5, 0.5, 0.5], ["Zn", "2n", 0.2428, 0.5, 0.753]]}}, "values": {"formation_energy_eV_per_atom": -0.224, "energy_above_hull_meV_per_atom": 2, "cohesive_energy_eV_per_atom": 3.52, "band_gap_eV": 0.0, "states_at_fermi_level_per_eV_per_atom": 0.55, "unenhanced_sommerfeld_coefficient_mJ_per_K2_per_mol_of_atoms": 1.3, "density_g_per_cm3": 7.82, "volume_Å3_per_atom": 16.25, "magnetic_order": "none", "dimensions_of_bonding": 3, "is_polar": false, "nearest_neighbours_Å": {"Cu–Cu": 2.52, "Cu–Zn": 2.55, "La–Cu": 2.97}, "neighbours": {"La": "12 Cu at 2.97 to 3.35 Å and 6 Zn (2 at 3.31 and 4 at 3.34 Å)", "Cu1 and Cu2": "6 Cu at 2.54 to 2.62 Å, 2 Zn at 2.59 to 2.60 Å and 4 La at 3.31 Å [icosahedron]", "Cu3": "4 Cu at 2.52 Å, 4 Zn (2 at 2.62 and 2 at 2.63 Å) and 4 La at 3.35 Å [icosahedron]", "Cu4": "5 Cu (2 at 2.52, 1 at 2.94 and 2 at 3.07 Å), 4 Zn (2 at 2.56 and 2 at 2.58 Å) and 3 La (1 at 3.02, 1 at 3.03 and 1 at 3.06 Å)", "Cu5": "7 Cu (4 at 2.54 and 3 at 2.98 to 3.07 Å), 2 Zn at 2.55 Å and 3 La (1 at 2.97, 1 at 3.02 and 1 at 3.03 Å)", "Zn1": "6 Cu (4 at 2.56 and 2 at 2.62 Å), 2 Zn at 2.66 Å and 4 La at 3.34 Å [icosahedron]", "Zn2": "7 Cu at 2.55 to 2.63 Å, 1 Zn at 2.66 Å and 4 La (2 at 3.31 and 2 at 3.34 Å) [icosahedron]"}, "lowest_mixture_of_other_formulas": [{"formula": "LaCu5Zn", "space_group": "Pnma", "share_of_atoms": 0.5, "formation_energy_eV_per_atom": -0.18, "structure_is_from": "Alexandria"}, {"formula": "La2Cu5Zn5", "space_group": "Pmmm", "share_of_atoms": 0.429, "formation_energy_eV_per_atom": -0.285, "structure_is_from": "Alexandria"}, {"formula": "LaCu2", "space_group": "P6/mmm", "share_of_atoms": 0.071, "formation_energy_eV_per_atom": -0.195, "structure_is_from": "the Materials Project"}], "energy_above_that_mixture_meV_per_atom": 2}, "notes_on_the_results": {"notes": ["The relaxed crystal is itself among the listed phases, one built by analogy with a form of Ce₂Cu₇Zn₃.", "No lower state came from starting with parallel or opposed spins."]}, "run_times": {"relaxation_and_ground_state": ["The learned potential PET-MAD, first guess at the structure, which DFT may not use (12 atoms): 12 s on 4 vCPUs (AMD EPYC).", "r²SCAN single point, 4 runs (12 atoms): from 14 s (168 k-points, light settings) to 23 s (48 k-points, spin-polarised) on 4 vCPUs (AMD EPYC), summing to 72 s.", "r²SCAN single point, 9 runs: from 11 s (12 atoms, 168 k-points, spin-polarised, light settings) to 29 s (24 atoms, 84 k-points, spin-polarised, light settings) on 16 vCPUs (AMD EPYC), summing to 2.8 min.", "r²SCAN relaxation (12 atoms, 192 k-points, 6 steps): 16 s on 16 vCPUs (AMD EPYC).", "r²SCAN single point with band energies (12 atoms, 252 k-points, bands at 312 k-points): 21 s on 16 vCPUs (AMD EPYC).", "Together these used 61 vCPU-minutes."]}}